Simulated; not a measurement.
{"formula": "TiMnCo", "space_group": "Imma", "property": "magnetocrystalline anisotropy and orbital moments", "method": {"name": "r²SCAN with spin–orbit coupling, in the projected form, by second variation, summed by tetrahedra, without the spins' canting", "program": "dft", "known_error": "On 20 ferromagnetic metals in our tests, given their measured structures and orders, it had the measured easy direction for 16 and the anisotropy constant within a factor of two for 10, but another order can reverse its sign. r²SCAN has no unique form for spins that can tilt. On 60 random magnets with small cells, in the DFT code but with smearing, older PAW data and coarser k-meshes, the spin–orbit part in its multicollinear form, which we trust less, differed from the projected form's by a median of 21%, and had the other sign for 6."}, "notes": ["The anisotropy field is 2K/M, the magnetic hardness is √(K/μ₀M²), and the bound on the energy product is for a coercivity as large as that field.", "The anisotropy is for 0 K, and includes the dipolar energy. We haven't tested the orbital moments against measurements.", "The remaining notes are on the crystal's structure and ground state.", "r²SCAN can give a metal moments that are too large, or that the real one lacks, and can choose the wrong order."], "caution": "Some of these results are doubtful; see the notes after them.", "structure": {"cell": {"a": 5.088, "b": 4.806, "c": 6.641}, "sites": [["Ti", "4e", 0, 0.25, 0.6335], ["Mn", "4c", 0.25, 0.25, 0.25], ["Co", "4a", 0, 0, 0]], "relaxed_in": "r²SCAN", "starting_structure": "a calculated one from the Alexandria database"}, "values": {"anisotropy_constant_MJ_per_m3": 0.28, "anisotropy_energy_meV_per_magnetic_atom": 0.035, "easy_axis": "a", "hard_axis": "c", "direction_is_clear_of_the_k_point_error": true, "anisotropy_field_T": 0.8, "magnetic_hardness_parameter": 0.68, "bound_on_the_energy_product_kJ_per_m3": 152, "spin_magnetisation_T": 0.87, "orbital_moments_μB": {"spins along a": {"Ti": -0.02, "Mn": 0.01, "Co": 0.054}, "spins along b": {"Ti": -0.025, "Mn": 0.011, "Co": 0.065}}}, "ground_state": {"method": "r²SCAN", "program": "dft", "energy_above_hull_meV_per_atom": null, "magnetic_order": "ferrimagnetic"}, "notes_on_the_results": {"notes": ["Spin–orbit coupling is added to the collinear state by second variation. In r²SCAN the spin moments within atomic spheres are Ti −1.05, Mn 3.00, Co 1.56 μB. The magnetic atoms are taken to be those of Mn and Co.", "The easiest direction is a. Spins along b cost 0.0352 meV per magnetic atom more, and along c, the hardest, 0.0421. The barrier between the first two is K = 0.278 MJ/m³, to within about 0.014 from the k-points and how they are summed.", "In meV per magnetic atom, the energy along b less that along a is made of −0.003 from spin–orbit coupling in second variation with smearing, −0.002 from removing the smearing and +0.041 from the dipolar fields between the atoms (without a sample's shape). Half the change in each element's spin–orbit energy is Ti −0.010, Mn +0.021, Co −0.013. That splits what two elements cause together equally between them, and would add up to the first part if second order were exact. The shares leave out what removing the smearing adds, so they are at best a rough guide to which element causes the anisotropy.", "Orbital moments are means over a site's atoms, projected on orthogonalised (Löwdin) atomic orbitals, in second variation, and positive where parallel to the atom's spin.", "The elements' parts nearly cancel, so second variation may be far off a self-consistent result.", "The dipolar part is summed over the spin density of the run without spin–orbit coupling. It leaves out each atom's field on itself, taking an atom to be all the points that lie nearest to it.", "In its projected form, r²SCAN sees the spin density only along the direction that is being tested, so a tilt of the spins away from that direction has no exchange field. Symmetry lets the spins cant when they lie along some of these directions. The projected form leaves out the energy of that canting, which can exceed the whole anisotropy, and reverse its sign.", "The finest k-mesh has 4,096 points. The directions' energies are summed on it by tetrahedra, which have no smearing but converge more slowly with the k-mesh. The density, the spin and orbital moments and the elements' shares have a Gaussian smearing of 0.1 eV. The PAW data and the cutoff, of 561 eV, are the defaults of the DFT code.", "The remaining notes are on the crystal's structure and ground state.", "The energy above the hull isn't given."]}, "run_times": {"this_property": ["r²SCAN single point (6 atoms, 8×8×8 k-mesh, spin-polarised): 49 s on 4 vCPUs (Intel Xeon).", "NumPy and SciPy, dipolar sum over the spin density: 6 s on 4 vCPUs (Intel Xeon).", "r²SCAN single point with force-theorem magnetic anisotropy, continued from the converged state (6 atoms, 8×8×8 k-mesh, 16×16×16 k-mesh for the non-self-consistent bands, spin-polarised): 6.6 min on 4 vCPUs (Intel Xeon).", "Together these used 30 vCPU-minutes."]}}